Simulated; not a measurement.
{"formula": "BiO(IO3)", "space_group": "Pca2_1", "property": "relaxed structure and ground state", "method": {"name": "RPBE", "program": "dft", "in_general": "The crystal is relaxed with density functional theory in a plane-wave PAW code, using RPBE, a GGA functional, with spin. DFT starts from a learned potential's guess (PET-MAD or PET-OMat) where that lies near the starting structure, and from the starting structure too where the guess goes far. A few collinear magnetic orders are tried wherever a moment survives, and the relaxation keeps the starting symmetry unless such an order lowers it. All this is at 0 K, for perfectly ordered crystals, without zero-point energy, spin–orbit coupling, a Hubbard U or long-range dispersion forces.", "caveats": ["Spin–orbit coupling, which is left out, may narrow this gap. In our tests on 266 insulators with bismuth, pooled over methods from PBE and r²SCAN to hybrids and G₀W₀, it took 0.45 eV off the gap in the median, and up to 1.7."]}, "structure": {"cell": {"a": 5.957, "b": 11.72, "c": 6.013}, "sites": [["Bi", "4a", 0.0502, 0.1073, 0], ["I", "4a", 0.0049, 0.3592, 0.4514], ["O", "4a", 0.1296, 0.2191, 0.3523], ["O", "4a", 0.1517, 0.7066, 0.1814], ["O", "4a", 0.2022, 0.0116, 0.6968], ["O", "4a", 0.2604, 0.4274, 0.0958]], "relaxed_in": "RPBE", "starting_structure": "a measured one from the Crystallography Open Database", "before_relaxation": {"space_group": "Pca2_1", "cell": {"a": 5.658, "b": 11.039, "c": 5.748}, "sites": [["Bi", "4a", 0.0209, 0.1104, 0], ["I", "4a", 0.0023, 0.3671, 0.4755], ["O", "4a", 0.1206, 0.2196, 0.3801], ["O", "4a", 0.152, 0.7021, 0.2179], ["O", "4a", 0.2336, 0.0032, 0.7279], ["O", "4a", 0.2474, 0.4328, 0.1276]]}}, "values": {"volume_Å3_per_atom": 17.49, "density_g_per_cm3": 6.33, "formation_energy_eV_per_atom": -0.564, "band_gap_eV": 2.73, "least_direct_gap_eV": 2.88, "magnetic_order": "none"}, "measured": ["Measured at an unlisted temperature: a = 5.658 Å, b = 11.039 Å and c = 5.748 Å (Nguyen et al., Journal of the American Chemical Society, 2011; COD 4106584). The relaxed volume is 16.9% larger. In the measured cell, the relaxed fractional coordinates put every atom within 0.23 Å of its measured place."], "notes_on_the_results": {"notes": ["Relaxed BiO(IO₃): space group Pca2_1, 24 atoms in the primitive cell, 17.49 Å³ per atom, 6.33 g/cm³", "Neighbours: Bi has 5 O at 2.20 to 2.54 Å. I has 3 O (1 at 1.83, 1 at 1.84 and 1 at 1.90 Å) [IO₃ trigonal pyramid]. O1 has 1 I at 1.90 Å and 2 Bi at 2.48 and 2.54 Å. O2 has 1 I at 1.84 Å. O3 has 3 Bi (1 at 2.20, 1 at 2.32 and 1 at 2.37 Å). O4 has 1 I at 1.83 Å. The shortest Bi–Bi distance is 3.84 Å.", "The strongest bonds, judged by their lengths, form layers, and the shortest contact between those is I–O at 3.08 Å.", "Formation energy: −0.564 eV per atom, from rhombohedral Bi (space group R-3m), solid I₂ (space group Cmce) and O₂ molecules.", "Magnetism: no moments survive from a start with parallel spins.", "Band gap (RPBE): 2.73 eV, indirect, from the zone-boundary point k = (0.5, 0.5, 0) to the zone-boundary point k = (0, 0.5, 0). The least direct gap is 2.88 eV, at the zone-boundary point k = (0, 0.5, 0). Spin–orbit coupling, which is left out, may narrow this gap. In our tests on 266 insulators with bismuth, pooled over methods from PBE and r²SCAN to hybrids and G₀W₀, it took 0.45 eV off the gap in the median, and up to 1.7. Here k is in the reciprocal axes of the conventional cell."]}, "run_times": {"this_calculation": ["RPBE single point (24 atoms, 24 k-points, spin-polarised): 20 s on 4 vCPUs (AMD EPYC).", "RPBE relaxation (24 atoms, 24 k-points, 13 steps): 65 s on 4 vCPUs (AMD EPYC).", "RPBE relaxation (24 atoms, 100 k-points, 2 steps): 17 s on 16 vCPUs (Intel Xeon).", "RPBE single point with band energies (24 atoms, 24 k-points, bands at 57 k-points): 11 s on 16 vCPUs (AMD EPYC).", "RPBE single point with band energies (24 atoms, 24 k-points, bands at 25 k-points): 22 s on 4 vCPUs (AMD EPYC).", "Together these used 15 vCPU-minutes."]}}